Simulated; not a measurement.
{"formula": "Rb2Cu3PaCl12", "space_group": "C2/m", "property": "relaxed structure and formation energy", "method": {"name": "r²SCAN+U+rVV10 (U = 3 eV on Cu)", "program": "dft", "known_error": "On oxides, oxysalts and halides of mono- and divalent Cu in our tests, each left out of the fit of its elements' energies, it missed measured formation enthalpies by 0.02 eV per atom on average."}, "notes": ["The values with spin–orbit coupling rest on a further run, with no atom moved and the spins started along c. All the others leave it out. With Pa to Cm we haven't tested the coupling's effect on the formation energy against measurement, and it can differ much between functionals and between programs.", "The hull is built from a list of measured and predicted phases of these elements, in the same method. Most of those were relaxed by a learned potential and then loosely by DFT, which in a few left the potential's cell as it was.", "The energies of the metals with a U, and of O₂, F₂ and Cl₂, each have a shift that is fitted to measured formation enthalpies.", "A label such as Cu1 counts that element's sites, in the structure's order.", "The formation energy is relative to bcc Rb, Cu's fitted energy, tetragonal Pa and Cl₂'s fitted energy.", "Our list of phases has no other structure of this formula, so none was compared.", "Few compounds of Pa have been made, so a missing competing phase is likelier than usual.", "Protactinium has no stable isotope, so this crystal is radioactive.", "r²SCAN+U+rVV10 can choose the wrong magnetic order, or give one to a crystal that really has none."], "caution": "Some of these results are doubtful; see the notes after them.", "structure": {"cell": {"a": 12.818, "b": 8.823, "c": 9.888, "beta": 112.83}, "sites": [["Rb", "4i", 0.4298, 0, 0.7585], ["Cu", "2a", 0, 0, 0], ["Cu", "4e", 0.25, 0.25, 0], ["Pa", "2c", 0, 0, 0.5], ["Cl", "4i", 0.1883, 0, 0.4704], ["Cl", "4i", 0.3106, 0, 0.998], ["Cl", "8j", 0.0743, 0.2058, 0.6971], ["Cl", "8j", 0.13, 0.1818, 0.1148]], "relaxed_in": "r²SCAN+U+rVV10 (U = 3 eV on Cu)", "before_relaxation": {"source": "a calculated one from the Alexandria database", "space_group": "R-3m", "cell": {"a": 8.535, "c": 29.049}, "sites": [["Rb", "6c", 0, 0, 0.4258], ["Cu", "9d", 0.5, 0, 0.5], ["Pa", "3a", 0, 0, 0], ["Cl", "18h", 0.1315, 0.8685, 0.1831], ["Cl", "18h", 0.1425, 0.8575, 0.9497]]}}, "values": {"formation_energy_eV_per_atom": -1.507, "energy_above_hull_meV_per_atom": 59, "band_gap_eV": 0.0, "states_at_fermi_level_per_eV_per_atom": null, "unenhanced_sommerfeld_coefficient_mJ_per_K2_per_mol_of_atoms": null, "density_g_per_cm3": 3.28, "volume_Å3_per_atom": 28.63, "magnetic_order": "ferrimagnetic", "kind_of_order_is_decided_in_this_method": false, "net_moment_μB_per_formula_unit": 0.0, "formation_energy_with_spin_orbit_eV_per_atom": -1.511, "band_gap_with_spin_orbit_eV": 0.0, "states_at_fermi_level_with_spin_orbit_per_eV_per_atom": null, "dimensions_of_bonding": 3, "is_polar": false, "nearest_neighbours_Å": {"Cu–Cl": 2.27, "Pa–Cl": 2.54, "Rb–Cl": 3.26}, "neighbours": {"Rb": "7 Cl at 3.26 to 3.38 Å", "Cu1": "4 Cl at 2.27 Å [CuCl₄ square]", "Cu2": "6 Cl (2 at 2.32, 2 at 2.34 and 2 at 2.99 Å) [CuCl₆ octahedron, uneven bonds, angles 86 to 94°]", "Pa": "6 Cl (2 at 2.54 and 4 at 2.56 Å) [PaCl₆ octahedron]", "Cl1": "1 Pa at 2.54 Å and 1 Rb at 3.29 Å", "Cl2": "2 Cu at 2.34 Å (141° apart) and 2 Rb at 3.26 and 3.28 Å", "Cl3": "1 Pa at 2.56 Å, 1 Cu at 2.99 Å and 1 Rb at 3.38 Å", "Cl4": "2 Cu at 2.27 and 2.32 Å (116° apart) and 1 Rb at 3.28 Å"}, "shortest_distances_of_other_pairs_Å": {"Cu–Cu": 3.89}, "lowest_mixture_of_other_formulas": [{"formula": "RbPaCl6", "space_group": "R-3", "share_of_atoms": 0.444, "formation_energy_eV_per_atom": -2.199, "structure_is_from": "our own calculations"}, {"formula": "RbCuCl3", "space_group": "I4/mcm", "share_of_atoms": 0.222, "formation_energy_eV_per_atom": -1.385, "structure_is_from": "the Materials Project"}, {"formula": "CuCl2", "space_group": "C2/m", "share_of_atoms": 0.167, "formation_energy_eV_per_atom": -0.754, "structure_is_from": "the Materials Project"}, {"formula": "RbCu6Cl8", "space_group": "R-3", "share_of_atoms": 0.167, "formation_energy_eV_per_atom": -0.933, "structure_is_from": "Alexandria"}], "energy_above_that_mixture_meV_per_atom": 59}, "notes_on_the_results": {"notes": ["DFT reaches this structure both by itself and after a learned potential has taken the relaxation's first steps. No distortion of lower symmetry was looked for, except any that an order of spins or orbitals brings, so the crystal may be unstable against one.", "Another order lies about as low in the rougher runs, and the net moment is small, so the kind of order isn't decided.", "The crystal's relaxation began in space group R-3m with 18 atoms in the primitive cell, and didn't keep that symmetry.", "Through its 4 Cl, Cu1 shares corners with 4 Cu (Cu–Cl–Cu 116°). Through its 6 Cl, Cu2 shares corners with 4 Cu (Cu–Cl–Cu 116 to 141°) and 2 Pa. Through its 6 Cl, Pa shares corners with 4 Cu. That count leaves out Rb.", "The crystal's strongest bonds, judged by their lengths, formed layers before its relaxation, and now form a three-dimensional network. A bond that joins them, Rb–Cl, has shortened from 5.02 to 3.29 Å.", "Occupations of the d shells' natural orbitals, out of 1 for each spin, with U = 3 eV on Cu: Cu2, majority 1.00 × 3, 0.99, 0.98 and minority 1.00 × 3, 0.99, 0.72; Cu1, majority 1.00 × 3, 0.99 × 2 and minority 1.00 × 3, 0.99, 0.52.", "The electrons with a U may settle in several states, and this is the lowest that a search found in this cell.", "Any gap is under 0.05 eV, as the valence and conduction bands touch or nearly do. They are at most 0.01 eV apart.", "With spin–orbit coupling it has no gap, as the valence and conduction bands, of both spins together, touch. Without it there is none, as they touch.", "The crystal comes out as a metal with its U, which suits insulators: a U favours moments, and an order of charges or orbitals that would open a gap can be missed.", "No value is given for the states at the Fermi level or the Sommerfeld coefficient, since the k-mesh may be too coarse for them."]}, "run_times": {"relaxation_and_ground_state": ["The learned potential PET-MAD, first guess at the structure, which DFT may not use (18 atoms): 16 s on 4 vCPUs (Intel Xeon).", "r²SCAN+U+rVV10 single point, 5 runs (18 atoms): from 40 s (50 k-points, light settings) to 4.0 min (25 k-points, spin-polarised) on 4 vCPUs (Intel Xeon), summing to 8.9 min.", "r²SCAN+U+rVV10 single point, 28 runs: from 16 s (18 atoms, 50 k-points, spin-polarised, light settings) to 8.5 min (36 atoms, 32 k-points, spin-polarised, light settings) on 16 vCPUs (Intel Xeon), summing to 41 min.", "r²SCAN+U+rVV10 relaxation, 7 runs (18 atoms, spin-polarised): from 55 s (25 k-points, 2 steps) to 17 min (108 k-points, 20 steps) on 16 vCPUs (Intel Xeon), summing to 35 min.", "r²SCAN+U+rVV10 search for the lowest filling of the orbitals, 2 runs (18 atoms, spin-polarised, light settings): 63 s (9 k-points) and 5.1 min (6 k-points) on 4 vCPUs (Intel Xeon).", "r²SCAN+U+rVV10 relaxation, stopped by an error (18 atoms, 36 k-points, spin-polarised, 31 steps): 16 min on 16 vCPUs (Intel Xeon).", "r²SCAN+U+rVV10 single point with band energies, 6 runs (18 atoms, 196 k-points, spin-polarised): from 2.1 min (bands at 29 k-points) to 3.7 min (bands at 30 k-points) on 16 vCPUs (Intel Xeon), summing to 17 min.", "r²SCAN+U+rVV10 single point with density of states (18 atoms, 45 k-points, 360-point k-mesh for the density of states, spin-polarised): 2.0 min on 16 vCPUs (Intel Xeon).", "r²SCAN+U+rVV10+SOC single point with density of states (18 atoms, 45 k-points, 360-point k-mesh for the density of states): 13 min on 16 vCPUs (Intel Xeon).", "r²SCAN+U+rVV10+SOC single point with band energies (18 atoms, 45 k-points, bands at 15 k-points): 5.8 min on 16 vCPUs (Intel Xeon).", "Together these used 35 vCPU-hours."]}}